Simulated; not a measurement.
{"formula": "HfFeP", "space_group": "Pnma", "property": "electric field gradients and quadrupole couplings", "method": {"name": "r²SCAN", "program": "dft", "known_error": "In our tests on 74 crystals, none a known magnet or with a U, 83 quadrupole couplings lay typically 10% from the measured ones, but small ones can be far off, and in four salts with nearly degenerate d orbitals Fe's Mössbauer splittings were mostly 1.6 to 3 times too large."}, "notes": ["The gradients are for atoms at rest. Vzz is the tensor's principal value of largest size. A coupling is the size of eQVzz/h, for the isotope's tabulated quadrupole moment Q (Stone, IAEA, INDC(NDS)-0833, 2021).", "Spin–orbit coupling is left out, which can move the gradients at and beside Hf. In our tests it moved some heavy elements' by next to nothing, and Bi's in Bi₂Se₃ by over half.", "The gradients are those of the magnetic state, whose order, uneven filling of the orbitals or slight distortion can give a site a gradient or an asymmetry that the structure's symmetry forbids. Where it makes a site's atoms differ, the largest is given. An NQR line leaves out the hyperfine field of that order, which would split it.", "The remaining notes are on the crystal's structure and ground state.", "r²SCAN puts the magnetic metals Cr, Fe and Co too low in energy beside many of their compounds, so one that has been made can seem unstable, most of all where that element is among its competing phases.", "r²SCAN can give a metal moments that are too large, or that the real one lacks, and can choose the wrong order."], "caution": "Some of these results are doubtful; see the notes after them.", "structure": {"cell": {"a": 6.339, "b": 3.553, "c": 7.484}, "sites": [["Hf", "4c", 0.032, 0.25, 0.1732], ["Fe", "4c", 0.1334, 0.25, 0.5642], ["P", "4c", 0.2677, 0.25, 0.8746]], "relaxed_in": "r²SCAN", "starting_structure": "a calculated one from the Materials Project"}, "values": {"sites": {"Hf": {"Vzz_1e21_V_per_m2": -5.01, "asymmetry": 0.48, "Vzz_axis": "towards a neighbouring P", "isotope": "177Hf", "quadrupole_coupling_size_MHz": 409, "highest_NQR_line_MHz": 85.5}, "Fe": {"Vzz_1e21_V_per_m2": -0.72, "asymmetry": 0.05}, "P": {"Vzz_1e21_V_per_m2": 2.6, "asymmetry": 0.18}}}, "ground_state": {"method": "r²SCAN", "program": "dft", "energy_above_hull_meV_per_atom": 19, "magnetic_order": "antiferromagnetic"}, "notes_on_the_results": {"notes": ["At Fe and P, a coarser mesh of k-points may change the gradient by up to a quarter, or by 0.04 × 10²¹ V/m² where it is small.", "The remaining notes are on the crystal's structure and ground state.", "The crystal lies 19 meV per atom above another structure of this formula, one built by analogy with a form of HfRuP, in space group P-62m."]}, "run_times": {"this_property": ["r²SCAN single point with electric field gradients, 2 runs (12 atoms, spin-polarised): 55 s (540 k-points) and 1.7 min (1,092 k-points) on 16 vCPUs (AMD EPYC)."]}}